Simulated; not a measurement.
{"formula": "CrSCl", "space_group": "R3m", "property": "relaxed structure and formation energy", "method": {"name": "r²SCAN+rVV10", "program": "dft", "known_error": "On layered crystals in our tests, it missed measured formation enthalpies by 0.08 eV per atom and volumes by 1.9% on average. Its competing phases and elements may have used any of our builds. Put on one zero, their energies agreed within 0.13 meV per atom in nine of ten, but about one magnetic run in fifty ended in another state."}, "notes": ["A learned potential took the relaxation's first steps, and DFT finished it. No distortion of lower symmetry was looked for, except any that an order of spins or orbitals brings, so the crystal may be unstable against one.", "The hull is built from a list of measured and predicted phases of these elements, in the same method. Most of those were relaxed by a learned potential and then loosely by DFT, which in a few left the potential's cell as it was.", "In our tests the cohesive energies of 22 transition metals missed by 0.4 eV per atom on average, and a compound carries its elements' errors in proportion.", "Without a U, the gap in r²SCAN+rVV10 of a compound with moments on an open d shell can be several times too narrow.", "r²SCAN+rVV10 can choose the wrong magnetic order, or give one to a crystal that really has none."], "caution": "Some of these results are doubtful; see the notes after them.", "structure": {"cell": {"a": 3.423, "c": 17.605}, "sites": [["Cr", "3a", 0, 0, 0], ["S", "3a", 0, 0, 0.2629], ["Cl", "3a", 0, 0, 0.7508]], "relaxed_in": "r²SCAN+rVV10", "before_relaxation": {"source": "a calculated one from the Alexandria database", "space_group": "Cm", "cell": {"a": 5.96, "b": 3.442, "c": 6.746, "beta": 106.13}, "sites": [["Cr", "2a", 0, 0, 0], ["S", "2a", 0.274, 0, 0.8112], ["Cl", "2a", 0.7398, 0, 0.2326]]}}, "values": {"formation_energy_eV_per_atom": -1.284, "energy_above_hull_meV_per_atom": 13, "cohesive_energy_eV_per_atom": 4.0, "band_gap_eV": 1.84, "gap_is_direct": false, "least_direct_gap_eV": 2.04, "density_g_per_cm3": 3.33, "volume_Å3_per_atom": 19.84, "magnetic_order": "ferromagnetic", "kind_of_order_is_decided_in_this_method": false, "net_moment_μB_per_formula_unit": 3.0, "dimensions_of_bonding": 2, "is_polar": true, "nearest_neighbours_Å": {"Cr–S": 2.33, "Cr–Cl": 2.47}, "neighbours": {"Cr": "3 S at 2.33 Å and 3 Cl at 2.47 Å [CrS₃Cl₃ octahedron, angles 88 to 94°]", "S": "3 Cr at 2.33 Å", "Cl": "3 Cr at 2.47 Å"}, "shortest_distances_of_other_pairs_Å": {"Cr–Cr": 3.42}, "lowest_mixture_of_other_formulas": [{"formula": "Cr2S3", "space_group": "R-3", "share_of_atoms": 0.556, "formation_energy_eV_per_atom": -1.059, "structure_is_from": "the Materials Project"}, {"formula": "CrCl3", "space_group": "R-3", "share_of_atoms": 0.444, "formation_energy_eV_per_atom": -1.594, "structure_is_from": "the Materials Project"}], "energy_above_that_mixture_meV_per_atom": 13}, "notes_on_the_results": {"notes": ["The crystal's relaxation began in space group Cm with 3 atoms in the primitive cell, and ended within 0.03 Å of the higher symmetry of space group R3m.", "Through its 3 S and 3 Cl, Cr shares edges with 6 Cr.", "The strongest bonds, judged by their lengths, form layers, and the shortest contact between those is S–Cl at 3.72 Å.", "The formation energy is relative to antiferromagnetic bcc Cr, orthorhombic S₈ and Cl₂ molecules.", "Another structure of this formula, one built by analogy with a form of CrSBr, in space group Pmmn, lies 13 meV per atom below the crystal. That structure has a formation energy of −1.297 eV per atom and 19.9 Å³ per atom, and is listed with 6 atoms in its primitive cell. On its own mesh of k-points, that structure's gap is 1.0 eV in r²SCAN+rVV10 (a full calculation may find another magnetic order, and a gap that differs by about 1 eV).", "The magnetic order is undecided, since the lowest states are too close to rank with confidence.", "The gap depends on the order: in r²SCAN+rVV10 and on the same k-points, another state, with opposed spins and no net moment, has a gap that is 0.21 eV wider.", "The band gap is indirect, from Γ to a point near k = (0.26, 0.26, 0). Both edges of the gap belong to the majority spin. The least direct gap within one spin lies at a point near k = (0.25, 0, 1). Here k is in the reciprocal axes of the conventional cell."]}, "run_times": {"relaxation_and_ground_state": ["The learned potential PET-OMat, first guess at the structure, which DFT may not use (3 atoms): 6 s on 4 vCPUs (AMD EPYC).", "r²SCAN+rVV10 single point, 12 runs: from 6 s (3 atoms, 192 k-points, light settings) to 31 s (3 atoms, 784 k-points, spin-polarised, light settings) on 4 vCPUs (Intel Xeon), summing to 2.8 min.", "r²SCAN+rVV10 single point, 6 runs (spin-polarised, light settings): from 5 s (6 atoms, 392 k-points) to 14 s (6 atoms, 360 k-points) on 16 vCPUs (Intel Xeon), summing to 49 s.", "r²SCAN+rVV10 relaxation, 2 runs (3 atoms, spin-polarised): 11 s (192 k-points, 4 steps) and 21 s (147 k-points, 7 steps) on 4 vCPUs (Intel Xeon).", "r²SCAN+rVV10 relaxation, 4 runs (spin-polarised): from 13 s (6 atoms, 98 k-points, 6 steps) to 16 s (3 atoms, 720 k-points, 2 steps) on 16 vCPUs (Intel Xeon), summing to 56 s.", "r²SCAN+rVV10 single point with band energies (3 atoms, 726 k-points, bands at 245 k-points, spin-polarised): 11 s on 16 vCPUs (Intel Xeon).", "r²SCAN+rVV10 single point with band energies (3 atoms, 726 k-points, bands at 55 k-points, spin-polarised): 27 s on 4 vCPUs (Intel Xeon).", "Together these used 46 vCPU-minutes."]}}